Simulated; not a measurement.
{"formula": "La2Pd5Zn", "space_group": "I4mm", "property": "orbital make-up of the electronic states", "method": {"name": "r²SCAN, with Löwdin's projections of the states", "program": "our DFT code", "known_error": "In our tests on 61 crystals, our DFT code and VASP agreed within 0.05 eV on a centre and 1 point on a share nine times in ten, but another choice of orbitals often changes a share by 10 to 60% of itself, and typically moves a centre by 0.1 eV, or by 0.3 for an early metal's d and 0.7 for a metal's p."}, "notes": ["Our DFT code projects the states on free atoms' orbitals, made orthogonal by Löwdin's method, and our own script averages over energy, so counts and shares are approximate.", "A shell's centre is the mean energy of the middle 80% of its filled states, over all its element's atoms, and its marks are the means around their 10% and 90% points. Its count includes its share of the bonds, so a formally empty shell has one too.", "In our tests against measurement (in arXiv:1505.05245 and arXiv:2007.11150), r²SCAN put the d states of Zn and Cd 1.6 to 3.2 eV too high.", "Energies are from the Fermi level, and states are counted down to −12 eV, or −17 for La 5d and Zn 3d. A shell may have gaps between its marks, so its centre is a mean and needn't be a level. Weight in a distant band can pull a mark far out, and the centre too.", "Densities of states are of both spins, and are converged to about 5%, except beside narrow peaks and in dips. Those at the Fermi level are averaged over about 0.1 eV, so beside a steep edge they take in its tail.", "The d shell of La is wide enough to take in part of the neighbours' states, so its weight in the filled states and at the Fermi level can be too high.", "The f shell of La is empty in the free atom, so its count is mixed in from other states, and its weight in the filled states and at the Fermi level depends much on the projection."], "caution": "Some of these results are doubtful; see the notes after them.", "structure": {"cell": {"a": 6.228, "c": 8.319}, "sites": [["La", "4b", 0, 0.5, 0], ["Pd", "2a", 0, 0, 0.0109], ["Pd", "8c", 0.2217, 0.2217, 0.2562], ["Zn", "2a", 0, 0, 0.706]], "relaxed_in": "r²SCAN", "starting_structure": "a calculated one from the Alexandria database"}, "values": {"filled_shells": {"La 5d": {"electrons_per_atom": 2.0, "centre_eV": -3.14, "lower_mark_eV": -4.9, "upper_mark_eV": -0.7}, "La 4f": {"electrons_per_atom": 0.2, "centre_eV": -2.84, "lower_mark_eV": -4.4, "upper_mark_eV": -0.7}, "Pd 4d": {"electrons_per_atom": 9.3, "centre_eV": -3.38, "lower_mark_eV": -4.6, "upper_mark_eV": -2.2}, "Zn 3d": {"electrons_per_atom": 10.0, "centre_eV": -7.46, "lower_mark_eV": -7.6, "upper_mark_eV": -7.0}}, "states_at_the_fermi_level_per_eV_per_atom": 0.59, "mean_states_per_eV_per_atom_in_ranges_from_the_fermi_level": {"−1.5 to 0 eV": 0.27, "−0.3 to 0 eV": 0.32, "0 to 0.3 eV": 0.47, "0 to 1.5 eV": 0.66}, "shares_at_the_fermi_level_percent": {"La 5d": 27, "Pd 4d": 27, "La 4f": 4, "the rest": 42}, "states_at_the_fermi_level_per_eV_per_atom_of_its_element": {"La 5d": 0.64, "La 4f": 0.098, "Pd 4d": 0.25, "Zn 3d": 0.005}}, "ground_state": {"method": "r²SCAN", "program": "our DFT code", "energy_above_hull_meV_per_atom": 100, "magnetic_order": "none"}, "notes_on_the_results": {"notes": ["Within 1.5 eV of the Fermi level the density of states, per eV and atom and averaged over about 0.1 eV, is highest (1.05) at +1.25 eV. Within 1.5 eV of the Fermi level it is lowest (0.20) at −0.40 eV.", "The rest of the states lies in shells that aren't named, such as most elements' outer s, or in no orbital, as between the atoms. At the Fermi level it is so large that the named shells are a poor description. Most metals' empty p shells aren't projected on, so their neighbours' counts and shares take in part of that weight."]}, "run_times": {"this_property": ["Our DFT code, r²SCAN single point with density of states (8 atoms, 8×8×8 k-mesh, 15×15×15 k-mesh for the density of states): 33 s on 16 vCPUs (AMD EPYC)."]}}